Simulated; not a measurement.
{"formula": "Hf2Te3", "space_group": "R-3", "property": "optical response and colour of a metal", "method": {"name": "r²SCAN+rVV10", "program": "dft", "known_error": "In our tests on 21 metals, its reflectance near 633 nm missed the measured one by 4 percentage points in the median, but by 19 to 28 in copper, TiN and AuAl₂, and in an earlier test by 38 in VN."}, "notes": ["The spectrum is that of independent particles, without local fields or spin–orbit coupling. The free electrons' damping isn't calculated, but taken as 0.1 eV. The transitions between bands are smeared by 0.1 eV, and their lifetimes, which would smooth peaks and dips, are left out.", "A reflectance is a flat surface's at normal incidence, and the colour is that of its mirror reflection in daylight. They and ε are means over polarisations. The film is free-standing and has that mean ε, and the sunlight is AM1.5G. The sphere is far smaller than the wavelength, and a value for a range is a mean over photon energy.", "The lowest plasmon is taken as the first energy at which ε₁ rises through zero with an ε₂ under 2, or under 5 if that zero is sharp. The strongest peak of energy loss can lie far higher. Over 8 eV ε₁ often grazes zero, so the plasmon can be many eV wide, and another zero could have counted. Its energy hasn't been tested against measurement."], "structure": {"cell": {"a": 6.965, "c": 19.687}, "sites": [["Hf", "3a", 0, 0, 0], ["Hf", "3b", 0, 0, 0.5], ["Hf", "6c", 0, 0, 0.1605], ["Te", "18f", 0.0022, 0.3486, 0.9213]], "relaxed_in": "r²SCAN+rVV10", "starting_structure": "a calculated one from the Materials Project"}, "values": {"unscreened_plasma_energy_of_free_electrons_eV": 2.72, "least_unscreened_plasma_energy_over_polarisations_eV": 0.77, "polarisation_of_plasmon_and_onset": "across c", "lowest_plasmon_eV": 18.04, "interband_onset_eV": null, "reflectance_percent": {"450 nm": 33, "550 nm": 37, "633 nm": 34, "650 nm": 34}, "permittivity_at_633_nm": {"ε1": 5.8, "ε2": 9.2}, "interband_ε2": {"0.5 eV": 20, "0.75 eV": 25, "1 eV": 19, "1.25 eV": 14, "1.5 eV": 11, "2 eV": 9.1, "3 eV": 8.7, "5 eV": 9.3}, "colour_CIELAB": {"L*": 66, "a*": -3, "b*": 3, "C*": 4}, "sunlight_absorbed_by_an_opaque_piece_percent": 59, "daylight_through_a_10_nm_film_percent": 42, "width_of_hyperbolic_range_eV": 0.14, "absorption_of_a_small_sphere_in_water_um2_per_um3": {"400 to 700 nm": 14, "700 to 1350 nm": 8.8}, "mean_interband_ε2_from_800_to_2500_nm": 19}, "ground_state": {"method": "r²SCAN+rVV10", "program": "dft", "energy_above_hull_meV_per_atom": 11, "magnetic_order": "none"}, "notes_on_the_results": {"notes": ["The free electrons' plasma energy is 2.72 eV (3.3 across c and 0.8 along c). The plasmon is given for light polarised across c, where the crystal conducts best. That polarisation's ε₁ first rises through zero at 0.99 eV, but with an ε₂ of 15 that is too damped to count as a plasmon. The lowest zero that is sharp, or has little loss, is the plasmon at 18.04 eV.", "Up to 8 eV, the mean ε₂ of the transitions between bands has local peaks of 26 at 0.7 eV and 10 at 5.5 eV. For light polarised across c, the ε₂ of the transitions between bands is already over 1 at 0.3 eV, the lowest energy that is looked at, so no onset is given. A clear window, in which it stays under 1 just above the plasmon, is looked for only where the plasmon lies under 5 eV.", "At 633 nm, depending on the polarisation, it reflects 37% across c and 30% along c, a contrast of 6 points by the unrounded values.", "The absorption of a small sphere of it in water has no strong, clear peak between 0.5 and 5 eV, but rises to 38 μm² per μm³ by 5 eV. The sphere's plasmon needs ε₁ near −3.5 and a small ε₂.", "From 0.3 eV, the lowest energy that is looked at, to 0.44 eV the crystal is hyperbolic: ε₁ is negative for one polarisation and positive for another, and in both larger in size than ε₂. The loss matters least at 0.32 eV, where ε is −75 + 42i across c and 37 + 14i along c. Its upper end is set by the negative ε₁, and just beyond it ε is −22 + 25i across c."]}, "run_times": {"this_property": ["r²SCAN+rVV10 single point with independent-particle optics (10 atoms, 245 k-points, 96 empty bands): 20 min on 16 vCPUs (AMD EPYC)."]}}